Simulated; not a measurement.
{"formula": "C8H10Br2Cl4N6O2Pd", "space_group": "P-1", "property": "spin–orbit splittings at the band edges", "method": {"name": "r²SCAN with spin–orbit coupling", "program": "dft", "known_error": "In our tests on 11 semiconductors with no atom heavier than tellurium, r²SCAN's split-off energies were typically 5% under the measured ones (in Carrier and Wei, arXiv:cond-mat/0403409), while its gaps are usually too narrow, and its spin splittings have had only one test against measurement (Sakano et al., arXiv:1205.3005)."}, "notes": ["The bands, and so the gap, were made self-consistent with spin–orbit coupling, with no atom moved.", "The crystal has an inversion, which with time reversal keeps every level twofold, so no band's spins are split.", "Coordinates of k are in the reciprocal axes of the conventional cell.", "The remaining notes are on the crystal's structure and ground state.", "In a crystal of molecules, the gap in r²SCAN+rVV10 was typically 35 to 45% narrower than by G₀W₀ in our tests."], "values": {"r²SCAN_gap_without_the_coupling_eV": 2.21, "r²SCAN_gap_with_the_coupling_eV": 2.16, "valence_top_at": "zone-boundary point k = (0.5, 0, 0)", "conduction_bottom_at": "near k = (0.33, 0.5, 0.17)", "valence_spin_splitting_meV": 0, "valence_spin_splitting_coefficient_α_eV_Å": 0, "conduction_spin_splitting_meV": 0, "conduction_spin_splitting_coefficient_α_eV_Å": 0}, "structure": {"cell": {"a": 6.428, "b": 8.611, "c": 9.075, "alpha": 70.93, "beta": 71.42, "gamma": 70.11}, "sites": [["Pd", "1a", 0, 0, 0], ["C", "2i", 0.2457, 0.0559, 0.3965], ["C", "2i", 0.2484, 0.3365, 0.2168], ["C", "2i", 0.266, 0.3919, 0.3423], ["C", "2i", 0.2689, 0.2802, 0.4881], ["O", "2i", 0.2412, 0.9102, 0.4184], ["N", "2i", 0.2366, 0.4335, 0.0722], ["N", "2i", 0.2437, 0.1725, 0.2501], ["N", "2i", 0.2559, 0.1201, 0.5139], ["H", "2i", 0.2312, 0.3822, 0.9876], ["H", "2i", 0.2396, 0.1282, 0.1597], ["H", "2i", 0.2467, 0.0394, 0.6262], ["H", "2i", 0.2389, 0.5576, 0.0411], ["H", "2i", 0.2827, 0.3121, 0.5899], ["Br", "2i", 0.2932, 0.6119, 0.3072], ["Cl", "2i", 0.21, 0.8141, 0.8387], ["Cl", "2i", 0.2697, 0.154, 0.8872]], "relaxed_in": "r²SCAN+rVV10", "starting_structure": "a measured one from the Crystallography Open Database"}, "ground_state": {"method": "r²SCAN+rVV10", "program": "dft", "energy_above_hull_meV_per_atom": 129, "magnetic_order": "none"}, "notes_on_the_results": {"notes": ["Without the coupling, the valence edge at the zone-boundary point k = (0.5, 0, 0) has three levels within 181 meV. With it, the second pair of levels there lies 85 meV lower than the first, and the third 265 meV lower. The closest fit to one threefold level has a split-off energy of 174 meV. That doesn't count as a value, since without the coupling another level lies only 164 meV beyond them, and may be among those pairs.", "Without the coupling, the conduction edge isn't a threefold level that lies clear of the other bands, so it gets no split-off energy."]}, "run_times": {"this_property": ["r²SCAN single point, 2 runs (33 atoms): 8 s (24 k-points) and 19 s (100 k-points) on 16 vCPUs (Intel Xeon).", "r²SCAN single point with band energies, 3 runs (33 atoms, 24 k-points): from 19 s (bands at 117 k-points) to 26 s (bands at 30 k-points) on 16 vCPUs (Intel Xeon), summing to 70 s.", "r²SCAN+SOC single point with band energies (33 atoms, 24 k-points, with a search for the band edges over many further k-points): 12 s on 16 vCPUs (AMD EPYC).", "Together these used 29 vCPU-minutes."]}}